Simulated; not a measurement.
{"formula": "Fe2MnGa", "space_group": "I4mm", "property": "relaxed structure and ground state", "method": {"name": "r²SCANh", "program": "dft", "in_general": "The crystal is relaxed with density functional theory in a plane-wave PAW code, using r²SCANh, a hybrid of r²SCAN with a tenth of exact exchange, with spin. DFT starts from a learned potential's guess (PET-MAD or PET-OMat) where that lies near the starting structure, and from the starting structure too where the guess goes far. A few collinear magnetic orders are tried wherever a moment survives, and the relaxation keeps the starting symmetry unless such an order lowers it. All this is at 0 K, for perfectly ordered crystals, without zero-point energy, spin–orbit coupling, a Hubbard U or long-range dispersion forces. Here r²SCAN relaxes each crystal first and searches its magnetic orders. r²SCANh then relaxes it again on a coarser k-mesh, and its energy is corrected to the usual mesh by the change that r²SCAN shows between the two. That leaves an error of about 2 meV per atom in an insulator, and up to 20 in a metal. Where both functionals give a crystal no moments and a gap of over 0.15 eV, and r²SCAN shows that the coarser mesh displaces its structure, that is corrected in the same way.", "caveats": ["In a magnetic alloy or element, r²SCANh has several states of the d orbitals, and one of lower symmetry may lie below this one. In our tests in HSE06 one did in four of eight such metals, by 0.04 to 0.21 eV per atom. Opposed spins can themselves lower the symmetry and reach such a state, so the difference between the two orders may be off by as much."]}, "notes": ["In a magnetic alloy or element, r²SCANh has several states of the d orbitals, and one of lower symmetry may lie below this one. In our tests in HSE06 one did in four of eight such metals, by 0.04 to 0.21 eV per atom. Opposed spins can themselves lower the symmetry and reach such a state, so the difference between the two orders may be off by as much.", "r²SCANh began from r²SCAN's result, and ran on a coarser k-mesh. Its energy is corrected to the usual mesh by the change that r²SCAN shows between the two, which in a metal leaves it uncertain by 5 to 20 meV per atom."], "structure": {"cell": {"a": 3.658, "c": 8.03}, "sites": [["Fe", "4b", 0, 0.5, 0], ["Mn", "2a", 0, 0, 0.2504], ["Ga", "2a", 0, 0, 0.7422]], "relaxed_in": "r²SCANh", "starting_structure": "a calculated one from the Materials Project", "before_relaxation": {"space_group": "Fm-3m", "cell": {"a": 5.693}, "sites": [["Fe", "8c", 0.25, 0.25, 0.25], ["Mn", "4a", 0, 0, 0], ["Ga", "4b", 0.5, 0.5, 0.5]]}}, "values": {"volume_Å3_per_atom": 13.43, "density_g_per_cm3": 7.3, "formation_energy_eV_per_atom": -0.029, "band_gap_eV": 0.0, "magnetic_order": "antiferromagnetic", "net_spin_moment_μB_per_formula_unit": 0.0, "largest_atomic_spin_moment_μB": 3.9}, "notes_on_the_results": {"notes": ["Relaxed Fe₂MnGa: space group I4mm, 4 atoms in the primitive cell, 13.43 Å³ per atom, 7.30 g/cm³", "The crystal began in space group Fm-3m with 4 atoms in the primitive cell, and lost some of that symmetry.", "Neighbours: Fe has 4 Fe at 2.59 Å, 4 Ga (2 at 2.67 and 2 at 2.76 Å) and 4 Mn (2 at 2.71 and 2 at 2.72 Å) [cuboctahedron]. Mn has 4 Ga at 2.59 Å and 8 Fe (4 at 2.71 and 4 at 2.72 Å) [cuboctahedron]. Ga has 4 Mn at 2.59 Å and 8 Fe (4 at 2.67 and 4 at 2.76 Å) [cuboctahedron]. The shortest Mn–Mn distance is 3.66 Å and Ga–Ga 3.66 Å.", "Formation energy: −0.029 eV per atom, from ferromagnetic bcc Fe (space group Im-3m), antiferromagnetic δ-Mn (space group Im-3m, not its usual form) and α-Ga (space group Cmce).", "Magnetism: antiferromagnetic, with no net moment. Spins are parallel out to 2.59 Å, and opposed in half of the Fe–Mn pairs at 2.72 Å and in none of the Fe–Fe pairs at 3.66 Å. The spins form (001) layers 2.0 Å apart, two up and two down. The moments within atomic spheres, whose radii are about 0.4 of each atom's shortest bond and so grow with it, are Fe ±2.98, Mn ±3.90, Ga ±0.07 μB. r²SCAN searched the magnetic orders from 25 collinear starts, and its best with opposed spins was then relaxed in r²SCANh, as were parallel spins. In r²SCANh it lies 243 meV per Fe or Mn atom below them, give or take 27 on these k-meshes. In r²SCAN itself, the best order with opposed spins lies 153 meV per Fe or Mn atom below parallel spins.", "r²SCAN had relaxed the crystal to 12.75 Å³ per atom.", "Band gap (r²SCANh): none, so it is a metal."]}, "run_times": {"this_calculation": ["The learned potential PET-OMat, first guess at the structure, which DFT may not use (4 atoms): 9 s on 4 vCPUs (AMD EPYC).", "r²SCAN single point, 31 runs: from 4 s (4 atoms, 9×9×9 k-mesh, spin-polarised, light settings) to 22 s (8 atoms, 968 k-points, spin-polarised) on 4 vCPUs (AMD EPYC), summing to 4.3 min.", "r²SCAN relaxation, 2 runs (4 atoms, 9×9×9 k-mesh, spin-polarised): 7 s (5 steps) and 14 s (7 steps) on 4 vCPUs (AMD EPYC).", "r²SCAN relaxation, 5 runs (spin-polarised): from 5 s (8 atoms, 384 k-points, 3 steps) to 15 s (8 atoms, 392 k-points, 15 steps) on 16 vCPUs (AMD EPYC), summing to 53 s.", "r²SCAN single point, 4 runs (8 atoms, spin-polarised, light settings): from 9 s to 46 s (both of those: 256 k-points) on 4 vCPUs (AMD EPYC), summing to 82 s.", "r²SCANh single point, 4 runs (spin-polarised): from 48 s (4 atoms, 432 k-points) to 4.6 min (8 atoms, 216 k-points) on 16 vCPUs (AMD EPYC), summing to 9.3 min.", "r²SCANh relaxation, 2 runs (spin-polarised): 7.7 min (4 atoms, 432 k-points, 7 steps) and 8.4 min (8 atoms, 216 k-points, 5 steps) on 16 vCPUs.", "Together these used 7.4 vCPU-hours."]}}